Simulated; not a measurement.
{"material": "amorphous Si₇₀Al₁₆Zr₁₄ oxynitride with 38% N", "nominal_atomic_percent": {"Al": 6.12, "N": 23.46, "O": 38.28, "Si": 26.78, "Zr": 5.36}, "how_its_cells_were_made": "The learned potential PET-MAD-S 1.6 cooled 6 melts of about 102 atoms (starting temperature 4000 to 4100 K) at 87 to 91 K/ps, with its pressure corrected to DFT's, to 45% of their starting temperature, and then to 300 K in a few ps. VASP, in r²SCAN+rVV10 without spin, then relaxed each glass's atoms and volume at 0 K. Springs kept the hot anions from pairing. So fast a quench leaves more disorder than a real glass has, and the composition may really crystallise or unmix.", "cell": "Number 6 of 6. One cell's values scatter about the glass's.", "atoms_in_the_cell": {"Al": 6, "N": 24, "O": 39, "Si": 27, "Zr": 6}, "structure": {"method": "A learned potential's quench, last relaxed in r²SCAN+rVV10 by our DFT code.", "cubic_cell_side_angstrom": 10.82, "positions_angstrom": {"Al": [[1.72, 10.38, 8.79], [9.76, 1.58, 8.96], [0.69, 6.78, 7.68], [7.24, 2.93, 9.7], [2.41, 7.85, 5.07], [3.9, 6.98, 2.7]], "N": [[6.66, 7.9, 4.5], [7.98, 4.92, 8.42], [8.43, 1.32, 5.12], [6.75, 4.52, 10.63], [7.72, 6.92, 6.6], [6.52, 2.57, 8.03], [0.71, 5.58, 9.12], [8.84, 0.62, 2.3], [0.56, 7.85, 4.74], [2.32, 6.96, 6.73], [8.17, 1.36, 9.99], [10.5, 8.41, 7.49], [2.44, 3.02, 9.24], [9.07, 6.42, 4.3], [9.03, 9.18, 5.18], [6.87, 10.05, 0.72], [6.43, 9.99, 8.95], [4.92, 8.07, 7.62], [4.46, 6.13, 0.99], [5.2, 8.49, 2.4], [4.68, 8.54, 10.45], [8.67, 10.69, 7.5], [7.93, 4.12, 6.0], [2.09, 7.5, 0.41]], "O": [[5.91, 5.18, 4.52], [1.77, 10.13, 1.73], [2.37, 1.39, 4.88], [4.33, 1.06, 8.57], [7.31, 6.52, 2.09], [1.85, 4.37, 0.64], [10.8, 10.8, 8.93], [10.27, 3.25, 5.19], [0.04, 6.12, 2.35], [6.34, 10.75, 3.34], [2.5, 1.92, 1.16], [8.89, 9.41, 9.86], [5.5, 5.04, 7.13], [10.67, 8.43, 1.25], [6.9, 7.28, 9.65], [2.4, 0.17, 10.18], [10.69, 2.96, 9.54], [2.37, 7.92, 2.94], [2.95, 9.67, 5.35], [3.52, 6.53, 9.19], [9.46, 2.39, 7.47], [5.76, 4.17, 2.31], [8.44, 3.24, 3.14], [4.41, 2.96, 4.18], [4.37, 3.47, 0.23], [9.02, 6.32, 10.65], [10.24, 5.59, 6.71], [1.14, 3.78, 7.11], [4.19, 7.62, 4.68], [4.78, 0.78, 5.67], [3.6, 2.83, 6.72], [2.15, 0.71, 7.4], [0.49, 10.41, 5.75], [4.25, 10.76, 1.25], [3.56, 5.39, 3.42], [2.38, 8.86, 8.5], [6.66, 10.15, 5.95], [0.89, 5.25, 4.64], [8.02, 8.84, 2.52]], "Si": [[2.78, 3.16, 0.12], [5.75, 8.44, 9.09], [2.0, 0.11, 5.8], [8.6, 5.52, 6.93], [8.23, 7.68, 5.16], [5.32, 4.69, 0.77], [0.96, 3.91, 8.79], [6.7, 7.83, 2.83], [3.26, 7.61, 7.96], [7.53, 10.47, 2.28], [4.77, 4.41, 3.61], [8.27, 10.53, 5.91], [5.2, 9.48, 0.94], [10.61, 8.91, 5.78], [6.74, 4.06, 7.37], [7.56, 10.61, 10.05], [10.77, 6.46, 3.93], [7.61, 5.78, 9.85], [3.17, 2.03, 8.08], [9.69, 9.67, 8.32], [8.97, 2.7, 6.02], [3.81, 2.04, 5.33], [1.52, 8.53, 1.64], [0.35, 4.4, 5.87], [3.68, 7.12, 10.69], [8.59, 1.68, 3.47], [2.71, 0.34, 0.88]], "Zr": [[5.58, 6.75, 6.12], [5.16, 9.66, 4.58], [7.72, 5.01, 3.61], [8.84, 8.11, 0.71], [5.99, 0.63, 7.58], [0.7, 5.91, 0.36]]}}, "density": {"method": "The volume that VASP's r²SCAN+rVV10 gave after the learned potential's quench.", "known_error": "It was 4% from the measured density (root mean square) in 45 oxide glasses and dense films.", "g_per_cm3": 3.18}, "thermal_conductivity": {"method": "Calculated by the harmonic theory of Allen and Feldman, in r²SCAN+rVV10 without spin, by our plane-wave PAW DFT code. That relaxed the cell's atoms again at its volume, to 0.003 eV/Å, and found its force constants by perturbation theory, at 500 eV and Γ. They were interpolated to 4×4×4 wavevectors, with the long-ranged forces of the Born charges. A mode's diffusivity sums its couplings to the others by the heat flux, and we gave that sum's delta function a Gaussian's standard deviation of 1.5 meV, which is four spacings of the lower half of the modes. The modes have Bose–Einstein statistics, and the structure is frozen at every temperature. Anharmonicity, the long free paths of sound waves, any electrons' heat and a film's interfaces are left out.", "known_error": "It usually reads low, and it failed its check on films. For about 55 bulk oxide glasses at room temperature, it gave a median 0.8 of the measured value, and 0.65 to 1.1 for eight in ten. About a quarter of those were measured as diffusivities, which we multiplied by our own heat capacities. For 19 oxide and nitride films the median was 0.8 too, but that range was 0.5 to 1.6, and it predicted the changes between one laboratory's films no better than assuming none. In–Zn and In–Ga–Zn oxides read 0.45 to 0.75, and no oxide of Hf or Zr could be checked. Other temperatures are nearly unchecked, and the cold values can be much lower still, as Si₃N₄'s was at 100 K.", "at_300_k_w_per_m_k": 0.92, "along_x_y_and_z_at_300_k_w_per_m_k": [0.893, 1.04, 0.824], "by_temperature_w_per_m_k": {"100 K": 0.416, "150 K": 0.605, "200 K": 0.742, "250 K": 0.844, "300 K": 0.92, "400 K": 1.02, "500 K": 1.09, "600 K": 1.13}}, "dielectric_response": {"method": "Perturbation theory in r²SCAN+rVV10 by our DFT code, on a shifted 2×2×2 mesh, with the ions' part from the harmonic modes at Γ. One soft mode can dominate that part in a cell.", "known_error": "These weren't themselves checked against measurements. In 356 oxide cells both constants were a median 2% above those of a method in VASP, whose static constant erred by about 25% against measured oxides. That one was 1.6 to 1.8 times too high for five of nine films with much La or Zr, and only 0.4 to 0.6 of the four highest measured constants, those of Nb₂O₅, SrTa₂O₆, LaLuO₃ and a bismuth borate.", "electronic_dielectric_constant": 3.4, "static_dielectric_constant": 8.78, "mean_born_charges_e": {"Al": 2.88, "N": -2.3, "O": -1.95, "Si": 3.23, "Zr": 4.5}}, "run_times": ["r²SCAN+rVV10 relaxation, perturbation theory with a field and Allen–Feldman sums in our DFT code (102 atoms): 447 s on 16 vCPUs (AMD EPYC)."]}